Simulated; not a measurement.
{"formula": "Ba3Ho4O9", "space_group": "R32", "property": "surface energy and band edges", "of": {"face": "(0 0 0 1)", "termination": "Ho, with 3 O at 1.17 Å beneath it as cut"}, "method": {"name": "r²SCAN on a slab, with HSE06 for the band edges that are marked so", "program": "our DFT code", "known_error": "In our tests on ten faces, ionisation energies were on average 0.4 eV off in HSE06 and 0.8 in r²SCAN, and up to 1.1 and 1.7 too low (MgO), and seven faces' affinities 0.3 and 0.4 eV off on average, and up to 0.9 and 1.2; the surface energy is untested."}, "notes": ["The band edges are the crystal's own, and leave out the face's states in the gap.", "The cut breaks 18.8 Ho–O (2.39 Å) bonds per nm², for the two new faces together.", "The band edges leave out the 4f levels of Ho, which may really lie in the gap and set the ionisation energy or the affinity.", "The slab is bare and stoichiometric. A learned potential (PET-OMat) chose its cut and starting positions, from which r²SCAN relaxed it, with its middle held. A reconstruction may have been missed.", "The remaining notes are on the crystal's structure and ground state.", "Ho is calculated as trivalent, with its 4f electrons held in the core, so their moment and levels are left out. Its PAW file is pslibrary's, regenerated with an added f projector that was set by agreement with VASP.", "The gap in r²SCAN is usually too narrow, but the 4f levels that are left out, above all Pr's and Tb's, can really lie inside a wide gap, and make the real one narrower still."], "caution": "Some of these results are doubtful; see the notes after them.", "structure": {"cell": {"a": 6.066, "c": 25.263}, "sites": [["Ba", "3a", 0, 0, 0], ["Ba", "6c", 0, 0, 0.4174], ["Ho", "6c", 0, 0, 0.1568], ["Ho", "6c", 0, 0, 0.2819], ["O", "9d", 0.4393, 0, 0], ["O", "18f", 0.0135, 0.5643, 0.4438]], "relaxed_in": "r²SCAN", "starting_structure": "a calculated one from the Materials Project", "slab": {"atoms": 48, "thickness_A": 25.3, "surface_cell": {"a": 6.07, "b": 6.07, "gamma": 120.0}}}, "values": {"surface_energy_J_per_m2": 1.41, "ionisation_energy_eV": 2.21, "electron_affinity_eV": -1.62, "ionisation_energy_hse06_eV": 2.72, "electron_affinity_hse06_eV": -2.02, "gap_at_face_eV": 1.4, "empty_surface_states_below_conduction_bottom_eV": 2.43, "tensile_surface_stress_averaged_over_directions_N_per_m": -2.1, "outer_atoms_move_out_from_slab_middle_A": {"Ho": -0.37}}, "ground_state": {"method": "r²SCAN", "program": "our DFT code", "energy_above_hull_meV_per_atom": 24, "magnetic_order_without_4f_moments": "none"}, "notes_on_the_results": {"notes": ["The lowest of the face's empty states lies only 0.80 eV under the vacuum level, and so may reach well outside the face.", "The remaining notes are on the crystal's structure and ground state.", "The crystal's relaxation began in space group R3 with 16 atoms in the primitive cell, and ended within 0.03 Å of the higher symmetry of space group R32.", "The crystal lies 24 meV per atom above another structure of this formula, one from our own calculations in space group R-3c."]}, "run_times": {"this_property": ["The learned potential PET-OMat, first guess at the structure, which DFT may not use (16 atoms): 8 s on 4 vCPUs (AMD EPYC).", "The learned potential PET-OMat, screening and relaxations of candidate slabs, 3 runs (at most 128 atoms): from 74 s (1 face) to 11 min (14 faces) on 16 vCPUs (AMD EPYC), summing to 14 min.", "Our DFT code, r²SCAN single point, 8 runs (cell with vacuum): from 13 s (48 atoms, 16 k-points) to 3.3 min (160 atoms, 8 k-points) on 16 vCPUs (AMD EPYC), summing to 8.4 min.", "Our DFT code, r²SCAN single point, 7 runs: from 18 s (32 atoms, 4 k-points, cell with vacuum) to 63 s (32 atoms, 40 k-points) on 4 vCPUs (AMD EPYC), summing to 3.6 min.", "Our DFT code, r²SCAN relaxation in a fixed cell, 8 runs (cell with vacuum): from 19 s (32 atoms, 9 k-points, 7 steps) to 4.1 min (160 atoms, 3 k-points, 10 steps) on 16 vCPUs (AMD EPYC), summing to 8.7 min.", "Our DFT code, r²SCAN single point with band energies, 4 runs (cell with vacuum): from 23 s (48 atoms, 16 k-points, bands at 8 k-points) to 5.8 min (160 atoms, 8 k-points, bands at 11 k-points) on 16 vCPUs (AMD EPYC), summing to 8.9 min.", "Our DFT code, r²SCAN single point with band energies, 2 runs (16 atoms, bands at 1 k-point): 7 s (25 k-points) and 7 s (32 k-points) on 4 vCPUs (AMD EPYC).", "Our DFT code, HSE06 single point with band energies (16 atoms, 25 k-points, bands at 5 k-points): 2.1 min on 16 vCPUs (AMD EPYC).", "Our DFT code, HSE06 single point, 2 runs (32 atoms, 4 k-points, cell with vacuum): 2.7 to 4.9 min each on 16 vCPUs (AMD EPYC).", "Together these used 13 vCPU-hours.", "These runs were for 4 cuts of its faces together."]}}